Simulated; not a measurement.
{"material": "monolayer ZrSe₃ on Tl(0001)", "family": "contacts to monolayer semiconductors", "design": {"channel": "ZrSe3", "contact": "Tl", "face": null}, "system": "monolayer ZrSe₃ on Tl(0001)", "channel": "ZrSe₃", "contact": "Tl", "contact_structure": "hcp", "contact_face": "(0001)", "method": "One unstrained sheet on a slab of the contact, relaxed in r²SCAN+rVV10 by our DFT code, with 0.1 eV of Gaussian smearing, from a structure that the learned potential PET-MAD had chosen and relaxed. The Fermi level and the electrostatic potential are from r²SCAN+rVV10 single points in our DFT code. The work of separation is from r²SCAN+rVV10 single points on the whole and its two parts, in our DFT code. The free sheet's HSE06 band edges, from our DFT code, with corrections for spin–orbit coupling and the k-mesh from r²SCAN+rVV10 in VASP 6.6.1 (our patched build), are placed by the electrostatic potential at the sheet's innermost atoms. The values are the cells' weighted mean. The sheet can shift the work function even of this contact's underside, so that is taken from a single point on each bare slab, with the contact's atoms left in place, in r²SCAN+rVV10 in our DFT code. The change in the vacuum level is counted from that bare underside too, so it includes any change that the sheet makes by moving the contact's top atoms.", "check_against_measurements": {"summary": "Against published spectra of 18 monolayers on clean conductors (such as those of Bruix et al.), hole barriers were 0.20 eV off (root mean square, and 0.64 at worst), and the change from one channel to another 0.13 eV off, while three monolayer transistors' electron barriers (Xing et al. and Liu et al.) were 0.16 to 0.63 eV under the calculated ones. The change from one contact to another is much less sure: in those spectra it was 0.23 eV off, no better than predicting no change (0.20), and in devices, mostly of thicker flakes that were calculated as one sheet, it was 0.34 eV off against 0.42, a gain that rests on one laboratory's series, with only 5 of 14 large calculated changes measured at half their size or more. One more measured contact gave no result, as its relaxation didn't settle. A later comparison, with one spectrum each of MoSSe, WSSe, PtTe₂, phosphorene, arsenene and PbI₂ (such as that of Sakano et al.), was worse: their hole barriers were 0.38 eV off (0.73 for phosphorene), and a change of channel 0.41 eV, against 0.73 for predicting none. Beyond those, only the dichalcogenides of Mo and W, PtSe₂, InSe and GaSe were compared. The other properties, the metallic compounds and most of the other contacts weren't.", "properties": {"electron barrier": {"bar": "missed, with an error of 0.23 eV in a change of contact in spectra, against 0.20 for predicting no change, though it met the bar in devices and, over all the spectra, for a change of channel", "least_change_taken_as_resolved": "0.45 eV"}, "hole barrier": {"bar": "missed, with an error of 0.23 eV in a change of contact in spectra, against 0.20 for predicting no change, though it met the bar in devices and, over all the spectra, for a change of channel", "least_change_taken_as_resolved": "0.45 eV"}}, "failed": {"a barrier's change between two contacts, against spectra": "an error in a change of 0.23 eV, against a bar of 0.40 and 0.20 for predicting no change, though it beat that against devices"}}, "limits": "This is an ideal, clean and static contact to an undoped sheet, unlike a metal that is evaporated straight onto one. The free sheet's edges are moved rigidly, which leaves out the contact's screening of the gap and the mixing of their states. Barriers read from transistors can be far lower. Only pure Fe, Co and Ni have spin, and no charge density wave is looked for, though a contact's free top layer can relax into one. A thin slab's work function and the change in its vacuum level swing with its thickness, and the sheet can settle differently on each slab. Here the two slabs' changes are 0.13 eV apart (3.5% of the work function).", "caution": "Some of these results are doubtful; see the notes after them.", "definitions": "The electron barrier is the sheet's conduction edge less the Fermi level, and the hole barrier the Fermi level less its valence edge. The spacing is between the two facing planes of atoms. The work of separation parts the two without letting either relax.", "free_sheet": {"structure": "ZrSe₃ type", "lattice_A": [3.761, 5.448], "ionisation_energy_eV": 5.752, "electron_affinity_eV": 4.528}, "values": {"electron_barrier_eV": 0.442, "hole_barrier_eV": 0.782, "work_function_of_slab_underside_eV": 3.549, "vacuum_level_change_on_adding_sheet_eV": 1.482, "rigid_work_of_separation_J_per_m2": 0.955, "spacing_between_outer_planes_A": 2.932}, "cells": [{"contact_thickness": "4 planes", "contact_strains": [0.0258, -0.0003], "area_A2": 163.93, "weight": 0.5, "values": {"electron_barrier_eV": 0.497, "hole_barrier_eV": 0.727, "work_function_of_slab_underside_eV": 3.54, "vacuum_level_change_on_adding_sheet_eV": 1.544, "rigid_work_of_separation_J_per_m2": 0.918, "spacing_between_outer_planes_A": 2.939}, "largest_force_eV_per_A": 0.039, "structure_from_learned_potential": {"cell_A": [[7.522, 5.448, 0.0], [-7.522, 16.345, 0.0], [0.0, 0.0, 31.456]], "symbols": ["Zr", "Zr", "Se", "Se", "Se", "Se", "Se", "Se", "Zr", "Zr", "Se", "Se", "Se", "Se", "Se", "Se", "Zr", "Zr", "Se", "Se", "Se", "Se", "Se", "Se", "Zr", "Zr", "Se", "Se", "Se", "Se", "Se", "Se", "Zr", "Zr", "Se", "Se", "Se", "Se", "Se", "Se", "Zr", "Zr", "Se", "Se", "Se", "Se", "Se", "Se", "Zr", "Zr", "Se", "Se", "Se", "Se", "Se", "Se", "Zr", "Zr", "Se", "Se", "Se", "Se", "Se", "Se", "Tl", "Tl", "Tl", "Tl", "Tl", "Tl", "Tl", "Tl", "Tl", "Tl", "Tl", "Tl", "Tl", "Tl", "Tl", "Tl", "Tl", "Tl", "Tl", "Tl", "Tl", "Tl", "Tl", "Tl", "Tl", "Tl", "Tl", "Tl", "Tl", "Tl", "Tl", "Tl", "Tl", "Tl", "Tl", "Tl", "Tl", "Tl", "Tl", "Tl", "Tl", "Tl", "Tl", "Tl", "Tl", "Tl", "Tl", "Tl", "Tl", "Tl", "Tl", "Tl", "Tl", "Tl", "Tl", "Tl", "Tl", "Tl", "Tl", "Tl"], "positions_A": [[-3.261, 24.999, 22.782], [-1.38, 27.713, 19.756], [-3.265, 26.376, 18.184], [-1.381, 26.165, 24.423], [-3.276, 29.076, 18.253], [-1.375, 29.253, 24.416], [-3.252, 27.722, 21.761], [-1.388, 30.452, 20.83], [-3.263, 30.446, 22.811], [-1.383, 33.17, 19.81], [-3.263, 31.863, 18.242], [-1.377, 31.605, 24.449], [-3.272, 34.487, 18.231], [-1.387, 34.716, 24.439], [-3.265, 33.173, 21.793], [-1.385, 35.899, 20.843], [0.495, 14.102, 22.819], [2.372, 16.836, 19.81], [0.5, 15.507, 18.258], [2.378, 15.266, 24.456], [0.498, 18.159, 18.21], [2.367, 18.377, 24.434], [0.488, 16.831, 21.786], [2.379, 19.554, 20.834], [0.491, 19.555, 22.801], [2.374, 22.294, 19.762], [0.508, 20.898, 18.244], [2.365, 20.73, 24.442], [0.505, 23.661, 18.194], [2.371, 23.822, 24.403], [0.488, 22.281, 21.744], [2.379, 25.006, 20.803], [0.497, 25.002, 22.777], [2.38, 27.723, 19.735], [0.498, 26.35, 18.178], [2.372, 26.173, 24.419], [0.485, 29.11, 18.248], [2.386, 29.254, 24.401], [0.506, 27.723, 21.74], [2.375, 30.454, 20.814], [0.5, 30.446, 22.796], [2.382, 33.162, 19.785], [0.497, 31.854, 18.21], [2.385, 31.606, 24.436], [0.483, 34.497, 18.248], [2.382, 34.708, 24.432], [0.506, 33.171, 21.783], [2.374, 35.899, 20.84], [4.253, 19.553, 22.815], [6.133, 22.294, 19.79], [4.266, 20.927, 18.264], [6.132, 20.723, 24.453], [4.265, 23.63, 18.19], [6.127, 23.827, 24.419], [4.247, 22.281, 21.766], [6.14, 25.005, 20.817], [4.254, 25.003, 22.785], [6.138, 27.736, 19.737], [4.264, 26.334, 18.207], [6.127, 26.179, 24.428], [4.256, 29.124, 18.22], [6.141, 29.261, 24.396], [4.259, 27.726, 21.732], [6.139, 30.454, 20.802], [4.39, 5.978, 15.425], [2.405, 3.048, 15.515], [0.383, 0.183, 15.39], [2.71, 9.306, 15.39], [0.909, 6.34, 15.395], [-1.239, 3.473, 15.477], [1.599, 12.586, 15.331], [-0.771, 9.664, 15.308], [-2.528, 6.74, 15.334], [-0.123, 15.846, 15.273], [-1.834, 12.938, 15.391], [-4.202, 10.038, 15.274], [-1.473, 19.028, 15.48], [-3.616, 16.175, 15.322], [-5.38, 13.257, 15.448], [2.173, 4.964, 12.464], [0.167, 2.058, 12.464], [5.683, 4.601, 12.464], [0.669, 8.233, 12.464], [-1.337, 5.327, 12.464], [4.179, 7.87, 12.464], [-0.836, 11.502, 12.464], [-2.842, 8.596, 12.464], [2.674, 11.139, 12.464], [-2.34, 14.771, 12.464], [-4.346, 11.865, 12.464], [1.17, 14.408, 12.464], [-3.845, 18.04, 12.464], [-5.851, 15.134, 12.464], [-0.334, 17.677, 12.464], [4.012, 5.812, 9.763], [2.006, 2.906, 9.763], [0.0, 0.0, 9.763], [2.507, 9.08, 9.763], [0.501, 6.175, 9.763], [-1.504, 3.269, 9.763], [1.003, 12.349, 9.763], [-1.003, 9.444, 9.763], [-3.009, 6.538, 9.763], [-0.501, 15.618, 9.763], [-2.507, 12.713, 9.763], [-4.513, 9.807, 9.763], [-2.006, 18.887, 9.763], [-4.012, 15.982, 9.763], [-6.018, 13.076, 9.763], [2.173, 4.964, 7.0], [0.167, 2.058, 7.0], [5.683, 4.601, 7.0], [0.669, 8.233, 7.0], [-1.337, 5.327, 7.0], [4.179, 7.87, 7.0], [-0.836, 11.502, 7.0], [-2.842, 8.596, 7.0], [2.674, 11.139, 7.0], [-2.34, 14.771, 7.0], [-4.346, 11.865, 7.0], [1.17, 14.408, 7.0], [-3.845, 18.04, 7.0], [-5.851, 15.134, 7.0], [-0.334, 17.677, 7.0]]}, "structure_after_dft": {"cell_A": [[7.522, 5.448, 0.0], [-7.522, 16.345, 0.0], [0.0, 0.0, 31.456]], "symbols": ["Zr", "Zr", "Se", "Se", "Se", "Se", "Se", "Se", "Zr", "Zr", "Se", "Se", "Se", "Se", "Se", "Se", "Zr", "Zr", "Se", "Se", "Se", "Se", "Se", "Se", "Zr", "Zr", "Se", "Se", "Se", "Se", "Se", "Se", "Zr", "Zr", "Se", "Se", "Se", "Se", "Se", "Se", "Zr", "Zr", "Se", "Se", "Se", "Se", "Se", "Se", "Zr", "Zr", "Se", "Se", "Se", "Se", "Se", "Se", "Zr", "Zr", "Se", "Se", "Se", "Se", "Se", "Se", "Tl", "Tl", "Tl", "Tl", "Tl", "Tl", "Tl", "Tl", "Tl", "Tl", "Tl", "Tl", "Tl", "Tl", "Tl", "Tl", "Tl", "Tl", "Tl", "Tl", "Tl", "Tl", "Tl", "Tl", "Tl", "Tl", "Tl", "Tl", "Tl", "Tl", "Tl", "Tl", "Tl", "Tl", "Tl", "Tl", "Tl", "Tl", "Tl", "Tl", "Tl", "Tl", "Tl", "Tl", "Tl", "Tl", "Tl", "Tl", "Tl", "Tl", "Tl", "Tl", "Tl", "Tl", "Tl", "Tl", "Tl", "Tl", "Tl", "Tl"], "positions_A": [[-3.244, 25.042, 22.745], [-1.353, 27.737, 19.714], [-3.245, 26.34, 18.174], [-1.375, 26.226, 24.373], [-3.258, 29.099, 18.251], [-1.368, 29.306, 24.381], [-3.23, 27.756, 21.74], [-1.368, 30.482, 20.784], [-3.244, 30.484, 22.755], [-1.347, 33.178, 19.807], [-3.244, 31.944, 18.207], [-1.356, 31.657, 24.384], [-3.24, 34.447, 18.244], [-1.359, 34.764, 24.39], [-3.232, 33.213, 21.792], [-1.36, 35.944, 20.79], [0.522, 14.147, 22.761], [2.402, 16.875, 19.828], [0.522, 15.653, 18.231], [2.405, 15.315, 24.395], [0.526, 18.157, 18.225], [2.401, 18.433, 24.396], [0.518, 16.882, 21.797], [2.407, 19.61, 20.794], [0.523, 19.61, 22.763], [2.38, 22.377, 19.769], [0.535, 21.011, 18.254], [2.404, 20.785, 24.394], [0.523, 23.744, 18.186], [2.399, 23.873, 24.378], [0.503, 22.334, 21.751], [2.405, 25.06, 20.783], [0.517, 25.051, 22.751], [2.401, 27.768, 19.71], [0.529, 26.338, 18.192], [2.395, 26.225, 24.383], [0.512, 29.15, 18.226], [2.402, 29.308, 24.375], [0.522, 27.763, 21.726], [2.396, 30.48, 20.777], [0.517, 30.481, 22.751], [2.418, 33.166, 19.752], [0.509, 31.879, 18.183], [2.399, 31.659, 24.379], [0.51, 34.463, 18.247], [2.401, 34.756, 24.385], [0.541, 33.205, 21.768], [2.394, 35.937, 20.788], [4.283, 19.603, 22.764], [6.153, 22.362, 19.816], [4.291, 21.101, 18.242], [6.167, 20.772, 24.395], [4.291, 23.654, 18.197], [6.16, 23.886, 24.393], [4.266, 22.333, 21.777], [6.17, 25.061, 20.792], [4.282, 25.056, 22.756], [6.152, 27.81, 19.724], [4.293, 26.397, 18.23], [6.16, 26.238, 24.386], [4.273, 29.207, 18.194], [6.163, 29.322, 24.379], [4.276, 27.778, 21.729], [6.162, 30.496, 20.778], [4.05, 5.789, 15.353], [2.104, 2.843, 15.325], [0.022, -0.039, 15.303], [2.523, 9.098, 15.313], [0.54, 6.179, 15.344], [-1.449, 3.242, 15.324], [1.082, 12.354, 15.221], [-1.011, 9.467, 15.28], [-2.95, 6.551, 15.301], [-0.525, 15.589, 15.232], [-2.41, 12.694, 15.216], [-4.537, 9.801, 15.244], [-1.891, 18.817, 15.267], [-4.023, 15.934, 15.225], [-5.906, 13.024, 15.233], [2.173, 4.964, 12.501], [0.167, 2.058, 12.501], [5.683, 4.601, 12.501], [0.669, 8.233, 12.501], [-1.337, 5.327, 12.501], [4.179, 7.87, 12.501], [-0.836, 11.502, 12.501], [-2.842, 8.596, 12.501], [2.674, 11.139, 12.501], [-2.34, 14.771, 12.501], [-4.346, 11.865, 12.501], [1.17, 14.408, 12.501], [-3.845, 18.04, 12.501], [-5.851, 15.134, 12.501], [-0.334, 17.677, 12.501], [4.012, 5.812, 9.918], [2.006, 2.906, 9.918], [0.0, 0.0, 9.918], [2.507, 9.08, 9.918], [0.501, 6.175, 9.918], [-1.504, 3.269, 9.918], [1.003, 12.349, 9.918], [-1.003, 9.444, 9.918], [-3.009, 6.538, 9.918], [-0.501, 15.618, 9.918], [-2.507, 12.713, 9.918], [-4.513, 9.807, 9.918], [-2.006, 18.887, 9.918], [-4.012, 15.982, 9.918], [-6.018, 13.076, 9.918], [2.173, 4.964, 7.227], [0.167, 2.058, 7.227], [5.683, 4.601, 7.227], [0.669, 8.233, 7.227], [-1.337, 5.327, 7.227], [4.179, 7.87, 7.227], [-0.836, 11.502, 7.227], [-2.842, 8.596, 7.227], [2.674, 11.139, 7.227], [-2.34, 14.771, 7.227], [-4.346, 11.865, 7.227], [1.17, 14.408, 7.227], [-3.845, 18.04, 7.227], [-5.851, 15.134, 7.227], [-0.334, 17.677, 7.227]]}}, {"contact_thickness": "5 planes", "contact_strains": [0.0258, -0.0003], "area_A2": 163.93, "weight": 0.5, "values": {"electron_barrier_eV": 0.387, "hole_barrier_eV": 0.837, "work_function_of_slab_underside_eV": 3.559, "vacuum_level_change_on_adding_sheet_eV": 1.419, "rigid_work_of_separation_J_per_m2": 0.993, "spacing_between_outer_planes_A": 2.925}, "largest_force_eV_per_A": 0.034, "structure_from_learned_potential": {"cell_A": [[7.522, 5.448, 0.0], [-7.522, 16.345, 0.0], [0.0, 0.0, 34.204]], "symbols": ["Zr", "Zr", "Se", "Se", "Se", "Se", "Se", "Se", "Zr", "Zr", "Se", "Se", "Se", "Se", "Se", "Se", "Zr", "Zr", "Se", "Se", "Se", "Se", "Se", "Se", "Zr", "Zr", "Se", "Se", "Se", "Se", "Se", "Se", "Zr", "Zr", "Se", "Se", "Se", "Se", "Se", "Se", "Zr", "Zr", "Se", "Se", "Se", "Se", "Se", "Se", "Zr", "Zr", "Se", "Se", "Se", "Se", "Se", "Se", "Zr", "Zr", "Se", "Se", "Se", "Se", "Se", "Se", "Tl", "Tl", "Tl", "Tl", "Tl", "Tl", "Tl", "Tl", "Tl", "Tl", "Tl", "Tl", "Tl", "Tl", "Tl", "Tl", "Tl", "Tl", "Tl", "Tl", "Tl", "Tl", "Tl", "Tl", "Tl", "Tl", "Tl", "Tl", "Tl", "Tl", "Tl", "Tl", "Tl", "Tl", "Tl", "Tl", "Tl", "Tl", "Tl", "Tl", "Tl", "Tl", "Tl", "Tl", "Tl", "Tl", "Tl", "Tl", "Tl", "Tl", "Tl", "Tl", "Tl", "Tl", "Tl", "Tl", "Tl", "Tl", "Tl", "Tl", "Tl", "Tl", "Tl", "Tl", "Tl", "Tl", "Tl", "Tl", "Tl", "Tl", "Tl", "Tl", "Tl", "Tl", "Tl"], "positions_A": [[-0.028, 23.715, 25.565], [1.85, 26.45, 22.554], [-0.023, 25.114, 21.004], [1.853, 24.882, 27.204], [-0.026, 27.777, 20.955], [1.846, 27.987, 27.178], [-0.035, 26.444, 24.529], [1.855, 29.168, 23.579], [-0.03, 29.166, 25.548], [1.852, 31.907, 22.511], [-0.018, 30.511, 20.992], [1.846, 30.34, 27.187], [-0.022, 33.277, 20.951], [1.853, 33.431, 27.159], [-0.03, 31.893, 24.497], [1.855, 34.619, 23.56], [3.733, 12.822, 25.539], [5.616, 15.554, 22.496], [3.736, 14.16, 20.96], [5.608, 13.996, 27.178], [3.732, 16.94, 20.983], [5.619, 17.08, 27.156], [3.739, 15.546, 24.494], [5.616, 18.273, 23.564], [3.737, 18.268, 25.545], [5.621, 20.98, 22.524], [3.736, 19.642, 20.945], [5.618, 19.432, 27.184], [3.73, 22.335, 21.012], [5.62, 22.525, 27.173], [3.745, 20.99, 24.522], [5.612, 23.721, 23.586], [3.735, 23.715, 25.564], [5.617, 26.439, 22.558], [3.738, 25.127, 20.989], [5.618, 24.877, 27.203], [3.731, 27.754, 20.977], [5.611, 27.982, 27.184], [3.732, 26.442, 24.538], [5.616, 29.167, 23.587], [3.731, 29.164, 25.559], [5.61, 31.908, 22.534], [3.742, 30.535, 21.011], [5.609, 30.335, 27.198], [3.739, 33.253, 20.938], [5.608, 33.436, 27.167], [3.726, 31.894, 24.512], [5.616, 34.618, 23.566], [7.498, 18.269, 25.538], [9.379, 20.99, 22.503], [7.495, 19.626, 20.937], [9.375, 19.439, 27.178], [7.488, 22.372, 21.011], [9.384, 22.524, 27.163], [7.506, 20.991, 24.506], [9.374, 23.722, 23.576], [7.498, 23.715, 25.556], [9.381, 26.43, 22.543], [7.498, 25.116, 20.966], [9.381, 24.876, 27.196], [7.49, 27.764, 21.0], [9.376, 27.978, 27.182], [7.503, 26.44, 24.535], [9.375, 29.168, 23.589], [5.073, 6.218, 18.112], [2.707, 3.288, 18.055], [0.975, 0.41, 18.074], [3.35, 9.465, 18.102], [1.575, 6.54, 18.181], [-0.709, 3.659, 18.051], [1.868, 12.697, 18.309], [-0.169, 9.826, 18.159], [-2.005, 6.873, 18.247], [0.332, 15.992, 18.146], [-1.804, 13.121, 18.288], [-3.694, 10.177, 18.184], [-1.385, 19.29, 18.105], [-3.123, 16.375, 18.085], [-5.408, 13.5, 18.187], [2.173, 4.964, 15.205], [0.167, 2.058, 15.205], [5.683, 4.601, 15.205], [0.669, 8.233, 15.205], [-1.337, 5.327, 15.205], [4.179, 7.87, 15.205], [-0.836, 11.502, 15.205], [-2.842, 8.596, 15.205], [2.674, 11.139, 15.205], [-2.34, 14.771, 15.205], [-4.346, 11.865, 15.205], [1.17, 14.408, 15.205], [-3.845, 18.04, 15.205], [-5.851, 15.134, 15.205], [-0.334, 17.677, 15.205], [4.012, 5.812, 12.475], [2.006, 2.906, 12.475], [0.0, 0.0, 12.475], [2.507, 9.08, 12.475], [0.501, 6.175, 12.475], [-1.504, 3.269, 12.475], [1.003, 12.349, 12.475], [-1.003, 9.444, 12.475], [-3.009, 6.538, 12.475], [-0.501, 15.618, 12.475], [-2.507, 12.713, 12.475], [-4.513, 9.807, 12.475], [-2.006, 18.887, 12.475], [-4.012, 15.982, 12.475], [-6.018, 13.076, 12.475], [2.173, 4.964, 9.778], [0.167, 2.058, 9.778], [5.683, 4.601, 9.778], [0.669, 8.233, 9.778], [-1.337, 5.327, 9.778], [4.179, 7.87, 9.778], [-0.836, 11.502, 9.778], [-2.842, 8.596, 9.778], [2.674, 11.139, 9.778], [-2.34, 14.771, 9.778], [-4.346, 11.865, 9.778], [1.17, 14.408, 9.778], [-3.845, 18.04, 9.778], [-5.851, 15.134, 9.778], [-0.334, 17.677, 9.778], [4.012, 5.812, 7.0], [2.006, 2.906, 7.0], [0.0, 0.0, 7.0], [2.507, 9.08, 7.0], [0.501, 6.175, 7.0], [-1.504, 3.269, 7.0], [1.003, 12.349, 7.0], [-1.003, 9.444, 7.0], [-3.009, 6.538, 7.0], [-0.501, 15.618, 7.0], [-2.507, 12.713, 7.0], [-4.513, 9.807, 7.0], [-2.006, 18.887, 7.0], [-4.012, 15.982, 7.0], [-6.018, 13.076, 7.0]]}, "structure_after_dft": {"cell_A": [[7.522, 5.448, 0.0], [-7.522, 16.345, 0.0], [0.0, 0.0, 34.204]], "symbols": ["Zr", "Zr", "Se", "Se", "Se", "Se", "Se", "Se", "Zr", "Zr", "Se", "Se", "Se", "Se", "Se", "Se", "Zr", "Zr", "Se", "Se", "Se", "Se", "Se", "Se", "Zr", "Zr", "Se", "Se", "Se", "Se", "Se", "Se", "Zr", "Zr", "Se", "Se", "Se", "Se", "Se", "Se", "Zr", "Zr", "Se", "Se", "Se", "Se", "Se", "Se", "Zr", "Zr", "Se", "Se", "Se", "Se", "Se", "Se", "Zr", "Zr", "Se", "Se", "Se", "Se", "Se", "Se", "Tl", "Tl", "Tl", "Tl", "Tl", "Tl", "Tl", "Tl", "Tl", "Tl", "Tl", "Tl", "Tl", "Tl", "Tl", "Tl", "Tl", "Tl", "Tl", "Tl", "Tl", "Tl", "Tl", "Tl", "Tl", "Tl", "Tl", "Tl", "Tl", "Tl", "Tl", "Tl", "Tl", "Tl", "Tl", "Tl", "Tl", "Tl", "Tl", "Tl", "Tl", "Tl", "Tl", "Tl", "Tl", "Tl", "Tl", "Tl", "Tl", "Tl", "Tl", "Tl", "Tl", "Tl", "Tl", "Tl", "Tl", "Tl", "Tl", "Tl", "Tl", "Tl", "Tl", "Tl", "Tl", "Tl", "Tl", "Tl", "Tl", "Tl", "Tl", "Tl", "Tl", "Tl", "Tl"], "positions_A": [[0.017, 23.784, 25.472], [1.903, 26.497, 22.534], [0.01, 25.284, 20.924], [1.901, 24.952, 27.105], [0.021, 27.78, 20.955], [1.898, 28.068, 27.104], [0.017, 26.517, 24.506], [1.9, 29.246, 23.504], [0.018, 29.247, 25.474], [1.873, 32.01, 22.495], [0.028, 30.677, 20.956], [1.899, 30.42, 27.104], [0.021, 33.377, 20.915], [1.895, 33.523, 27.097], [-0.002, 31.978, 24.471], [1.902, 34.702, 23.5], [3.779, 12.905, 25.471], [5.646, 15.665, 22.448], [3.791, 14.275, 20.946], [5.658, 14.083, 27.1], [3.775, 17.053, 20.902], [5.658, 17.171, 27.09], [3.77, 15.629, 24.446], [5.659, 18.349, 23.493], [3.778, 18.342, 25.461], [5.663, 21.045, 22.425], [3.775, 19.635, 20.898], [5.656, 19.524, 27.088], [3.767, 22.422, 20.956], [5.661, 22.603, 27.091], [3.79, 21.056, 24.448], [5.653, 23.776, 23.496], [3.776, 23.779, 25.467], [5.674, 26.464, 22.504], [3.766, 25.207, 20.91], [5.66, 24.956, 27.09], [3.779, 27.755, 20.972], [5.659, 28.056, 27.096], [3.789, 26.505, 24.496], [5.657, 29.237, 23.502], [3.778, 29.24, 25.474], [5.649, 31.986, 22.537], [3.783, 30.74, 20.94], [5.661, 30.408, 27.106], [3.784, 33.28, 20.932], [5.657, 33.523, 27.104], [3.761, 31.974, 24.494], [5.663, 34.701, 23.505], [7.539, 18.35, 25.465], [9.415, 21.084, 22.428], [7.548, 19.65, 20.92], [9.416, 19.531, 27.094], [7.53, 22.473, 20.925], [9.422, 22.606, 27.084], [7.539, 21.065, 24.438], [9.418, 23.784, 23.492], [7.539, 23.782, 25.462], [9.437, 26.467, 22.454], [7.528, 25.14, 20.896], [9.419, 24.959, 27.092], [7.531, 27.779, 20.966], [9.421, 28.048, 27.093], [7.558, 26.5, 24.471], [9.412, 29.228, 23.5], [4.094, 5.826, 17.923], [2.066, 2.943, 18.024], [0.086, 0.039, 17.954], [2.538, 9.057, 18.004], [0.6, 6.172, 17.92], [-1.473, 3.264, 18.006], [1.139, 12.3, 17.986], [-0.949, 9.411, 18.037], [-2.885, 6.508, 17.951], [-0.416, 15.638, 18.084], [-2.37, 12.689, 18.026], [-4.441, 9.785, 18.068], [-1.913, 18.939, 18.044], [-3.923, 16.022, 18.039], [-5.894, 13.106, 18.046], [2.173, 4.964, 15.212], [0.167, 2.058, 15.212], [5.683, 4.601, 15.212], [0.669, 8.233, 15.212], [-1.337, 5.327, 15.212], [4.179, 7.87, 15.212], [-0.836, 11.502, 15.212], [-2.842, 8.596, 15.212], [2.674, 11.139, 15.212], [-2.34, 14.771, 15.212], [-4.346, 11.865, 15.212], [1.17, 14.408, 15.212], [-3.845, 18.04, 15.212], [-5.851, 15.134, 15.212], [-0.334, 17.677, 15.212], [4.012, 5.812, 12.582], [2.006, 2.906, 12.582], [0.0, 0.0, 12.582], [2.507, 9.08, 12.582], [0.501, 6.175, 12.582], [-1.504, 3.269, 12.582], [1.003, 12.349, 12.582], [-1.003, 9.444, 12.582], [-3.009, 6.538, 12.582], [-0.501, 15.618, 12.582], [-2.507, 12.713, 12.582], [-4.513, 9.807, 12.582], [-2.006, 18.887, 12.582], [-4.012, 15.982, 12.582], [-6.018, 13.076, 12.582], [2.173, 4.964, 9.978], [0.167, 2.058, 9.978], [5.683, 4.601, 9.978], [0.669, 8.233, 9.978], [-1.337, 5.327, 9.978], [4.179, 7.87, 9.978], [-0.836, 11.502, 9.978], [-2.842, 8.596, 9.978], [2.674, 11.139, 9.978], [-2.34, 14.771, 9.978], [-4.346, 11.865, 9.978], [1.17, 14.408, 9.978], [-3.845, 18.04, 9.978], [-5.851, 15.134, 9.978], [-0.334, 17.677, 9.978], [4.012, 5.812, 7.27], [2.006, 2.906, 7.27], [0.0, 0.0, 7.27], [2.507, 9.08, 7.27], [0.501, 6.175, 7.27], [-1.504, 3.269, 7.27], [1.003, 12.349, 7.27], [-1.003, 9.444, 7.27], [-3.009, 6.538, 7.27], [-0.501, 15.618, 7.27], [-2.507, 12.713, 7.27], [-4.513, 9.807, 7.27], [-2.006, 18.887, 7.27], [-4.012, 15.982, 7.27], [-6.018, 13.076, 7.27]]}}], "notes_on_the_results": {"notes": ["a bond in the sheet has changed by over 10%, so the barriers only say where the free sheet's edges would lie"]}, "run_times": ["starting structure from the learned potential PET-MAD, 2 runs (124 to 139 atoms): 99 to 115 s each on 16 vCPUs (AMD EPYC, Intel Xeon).", "r²SCAN+rVV10 relaxation in our DFT code, 2 runs (124 to 139 atoms): 2,586 to 4,392 s each on 60 vCPUs (AMD EPYC, Intel Xeon).", "r²SCAN+rVV10 single point in our DFT code, 2 runs (124 to 139 atoms): 237 to 527 s each on 60 vCPUs (AMD EPYC, Intel Xeon).", "r²SCAN+rVV10 single points on the whole and its two parts in our DFT code, 2 runs (124 to 139 atoms): 386 to 778 s each on 60 vCPUs (AMD EPYC, Intel Xeon).", "single point in r²SCAN+rVV10, in our DFT code, 2 runs (60 to 75 atoms): 73 to 209 s each on 16 vCPUs (AMD EPYC, Intel Xeon)."]}